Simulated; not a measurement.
{"formula": "Cu2HgSiS4", "space_group": "Pmn2_1", "property": "spontaneous polarisation and its reversal", "method": {"name": "r²SCAN, by the Berry phase along a path from a relaxed non-polar structure, at 0 K", "program": "The DFT code, with our own scripts for that structure, the path, the branch and the barrier", "known_error": "No measurement tests this route's polarisation, but those of 22 ferroelectric phases were typically 28% from the measured ones in our tests."}, "notes": ["The polarisation by this route is the change from the reference, a non-polar structure halfway to the reversed crystal, on the one branch that the Berry phase follows over 7 points of a path from there to the crystal, which are interpolated and not relaxed. It is the charge that this route carries, and one that moves other atoms, or turns whole molecules, can give another size or the opposite sign.", "The reference was relaxed with its symmetry held, and is given with its own axes, origin and order of sites.", "The shifts of the crystal's sites run from the reference to the crystal, and are measured from the mean of the S atoms.", "The reference is the top of the path. Another route could be easier.", "The ideal field comes from the path's steepest slope of the energy against the polarisation, with the whole crystal turning over at once. Real crystals switch at far lower fields, by moving the walls between domains, if they don't break down first.", "Spin–orbit coupling, which the path leaves out, may narrow the gap along it, and if it closes the gap the polarisation doesn't hold.", "The tests that give the known error had no compound of Hg.", "The remaining notes are on the crystal's structure and ground state.", "r²SCAN puts Cu's and Ag's filled d levels too high, so such a compound's gap is typically 0.6 to 1.1 eV too narrow, and can close."], "caution": "Some of these results are doubtful; see the notes after them.", "values": {"spontaneous_polarisation_μC_per_cm2": null, "switching_barrier_upper_bound_meV_per_atom": 238, "polar_well_depth_upper_bound_meV_per_atom": 238, "ideal_switching_field_upper_bound_MV_per_cm": 42.7, "polarisation_by_this_route_μC_per_cm2": 67.2, "its_components_along_the_axes_μC_per_cm2": {"c": -67.2}, "quanta_between_branches_μC_per_cm2": {"c": 32.7}, "shifts_along_the_polarisation_Å": {"Cu": 0.82, "Hg": 0.86, "Si": 0.79, "S1": 0.26, "S2": -0.21, "S3": -0.03}, "reference_band_gap_eV": 0.43, "reference_energy_above_the_crystal_meV_per_atom": 238, "reference_structure": {"space_group": "Pmmn", "origin_choice": 2, "cell": {"a": 6.473, "b": 7.833, "c": 6.66}, "sites": [["Cu", "4e", 0.25, 0.5168, 0.196], ["Hg", "2a", 0.25, 0.25, 0.6532], ["Si", "2b", 0.25, 0.75, 0.6946], ["S", "2a", 0.25, 0.25, 0.2939], ["S", "2b", 0.25, 0.75, 0.3804], ["S", "4e", 0.25, 0.5258, 0.8622]]}}, "structure": {"cell": {"a": 7.611, "b": 6.447, "c": 6.267}, "sites": [["Cu", "4b", 0.2489, 0.1734, 0], ["Hg", "2a", 0, 0.3479, 0.4949], ["Si", "2a", 0, 0.6812, 0.0056], ["S", "2a", 0, 0.3575, 0.0894], ["S", "2a", 0, 0.7117, 0.6648], ["S", "4b", 0.2228, 0.8407, 0.1362]], "relaxed_in": "r²SCAN", "starting_structure": "a calculated one from the Materials Project"}, "ground_state": {"method": "r²SCAN", "program": "dft", "energy_above_hull_meV_per_atom": 0, "magnetic_order": "none"}, "notes_on_the_results": {"notes": ["The polarisation is given as this route's and not as the crystal's, since the route breaks covalent bonds of S and Si, and so doesn't show that a field could reverse the crystal.", "The path has a gap at every point that was calculated."]}, "run_times": {"this_property": ["r²SCAN relaxation, 2 runs (16 atoms): 24 s (120 k-points, 2 steps) and 2.1 min (72 k-points, 13 steps) on 16 vCPUs (AMD EPYC).", "r²SCAN single point with band energies (16 atoms, 72 k-points, bands at 92 k-points): 13 s on 16 vCPUs (Intel Xeon).", "r²SCAN single point with band energies (16 atoms, 72 k-points, bands at 4 k-points): 14 s on 4 vCPUs (AMD EPYC).", "r²SCAN single point with Berry-phase polarisation, 7 runs (16 atoms, 5×5×5 k-mesh): 46 s to 1.9 min each on 4 vCPUs (AMD EPYC), summing to 7.9 min.", "Together these used 76 vCPU-minutes."]}}